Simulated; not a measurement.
{"formula": "BaZnBi2", "space_group": "I4/mmm", "property": "electron–phonon coupling and superconductivity", "method": {"name": "An attempt at harmonic phonons and their coupling to the electrons by linear response in PBEsol, with spin–orbit coupling, and then at the isotropic Eliashberg equations, with an assumed μ* of 0.13, the conventional value (arXiv:cond-mat/9604124), which we take at the phonons' root mean square energy", "program": "dft"}, "notes": ["The DFT code relaxed the crystal again in PBEsol, where its volume is 2.9% smaller and its cell's proportions change by 3%. Linear response gave its harmonic phonons and their coupling to the electrons, with spin–orbit coupling, on a mesh that stands for a supercell 14 Å wide. The electrons' smearing of 0.4 eV, with which the phonons were calculated, can hide a weak charge-density wave. For the sums over the Fermi surface, the phonons and their coupling were interpolated onto a much denser mesh.", "The second relaxation and the linear response have no dispersion forces.", "The second relaxation has no spin–orbit coupling.", "It's in PBEsol since we don't run r²SCAN's linear response with spin–orbit coupling."], "caution": "Some of these results are doubtful; see the notes after them.", "structure": {"cell": {"a": 4.608, "c": 23.812}, "sites": [["Ba", "4e", 0, 0, 0.1196], ["Zn", "4d", 0, 0.5, 0.25], ["Bi", "4c", 0, 0.5, 0], ["Bi", "4e", 0, 0, 0.3197]], "relaxed_in": "r²SCAN+rVV10", "starting_structure": "a calculated one from the Materials Project"}, "values": {"electron_phonon_coupling_lambda": null, "superconducting_temperature_K": null}, "measured": ["The measured Sommerfeld coefficient is 0.48 mJ/K² per mole of formula units, at a low temperature, from the heat capacity, on a single crystal (Ren et al., arXiv:1802.10593, 2018).", "A measured coefficient includes the enhancement of the electrons' mass by phonons and by spin fluctuations."], "ground_state": {"method": "r²SCAN+rVV10", "program": "dft", "energy_above_hull_meV_per_atom": 1, "magnetic_order": "none"}, "notes_on_the_results": {"notes": ["No value is given. Its Fermi surface has features that are too fine for the mesh. There were 3 runs, in which the phonons' mesh, the k-points and the Fermi surface's mesh stood for supercells of the following widths. At 14, 28 and 83 Å, the Fermi surface wasn't well resolved, and λ was 0.43. At 14, 28 and 110 Å, the Fermi surface wasn't well resolved, and λ was 0.44. At 14, 28 and 166 Å, the same happened. No larger mesh was tried, by our limits on a calculation's memory and time.", "The run's numbers follow all the same. They may be far off.", "Coupling: λ = 0.44, with 0.24 states per eV per atom at PBEsol's Fermi level. The phonons that couple have a logarithmic mean of 6.4 meV and a root mean square of 8.0 meV, so λ⟨ω²⟩ = 28 meV². That product goes inversely as the mass of the atoms that move, so it weighs light atoms most, and compares the strength of scattering only between crystals of like masses. The highest phonon is 19.3 meV.", "Phonons under 6.7 meV give half of λ. By wavevector, the 22% of the zone that couples most strongly gives half. The three lowest of the 24 branches give 19%. By the atoms that move, Ba gives 0.09, Zn gives 0.05 and Bi gives 0.29.", "Transition: the isotropic Eliashberg equations give 0.21 K with an assumed repulsion of μ* = 0.13 at the phonons' root mean square energy, 0.43 K with 0.10 and none down to 0.1 K with 0.16. McMillan's formula gives 0.25 K, and Allen and Dynes's 0.25 K.", "The anisotropic equations, which let the gap vary over the Fermi surface as it can in a clean crystal, and follow the density of states away from the Fermi level, give 0.51 K. At a quarter of that temperature, the middle 90% of the states at the Fermi level have gaps of 0.027 to 0.102 meV, a spread of 139% of their mean. With a transition under 1 K, that spread is unsure, and isn't among the values.", "The coupling makes the electrons 1 + λ = 1.44 times as heavy, and with that their heat capacity over the temperature is γ = 3.19 mJ/(mol K²) per formula unit. The bands alone give a plasma energy of E = 1.9 eV and a Fermi speed of v = 0.43 × 10⁶ m/s, in the mean over directions. Without defects, the London penetration depth is then ħc√(1 + λ)/E = 124 nm. Mitrović's fit gives a superconducting gap of Δ = 0.032 meV for the isotropic transition, and so a coherence length of ħv/(πΔ(1 + λ)) = 1940 nm.", "With an eighth of the points on the mesh for the Fermi surface, λ comes out within 1%, and the transition within 0.1 K. The density of states on the mesh for the Fermi surface is 27% above the converged one, so λ is probably about as much too high. The figure that is given for the states at the Fermi level is the converged one, and not the mesh's. These numbers are from the run at 14, 28 and 166 Å. The phonons were calculated directly at none of the wavevectors that would double the primitive cell, so an instability there could be missed. Plainly interpolated, some phonons would be imaginary, and only their correction on a finer mesh of k-points makes them real, so λ is rougher than usual."], "on_the_method": {"known_error": "In our tests on 11 heavy superconductors it gave 0.4 to 3.4 times the measured transition temperatures, and typically 0.8 times. Those runs had passed the checks that this one failed."}}, "run_times": {"this_property": ["PBEsol single point, 2 runs (8 atoms): 8 s (49 k-points) and 13 s (512 k-points) on 4 vCPUs (AMD EPYC).", "PBEsol relaxation, 2 runs (8 atoms, 6 steps): 12 s (100 k-points) and 23 s (144 k-points) on 4 vCPUs (AMD EPYC).", "PBEsol+SOC DFPT electron–phonon coupling with its ground state, Boltzmann resistivity and Eliashberg equations, 3 runs (8 atoms, 72 k-points, 9-point q-mesh): from 2.8 h (1,944-point fine k- and q-mesh) to 3.2 h (15,552-point fine k- and q-mesh) on 60 vCPUs (Intel Xeon), summing to 8.9 h.", "Together these used 531 vCPU-hours."]}}